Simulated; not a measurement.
{"formula": "Ba3Au4In7", "space_group": "C2/m", "property": "electric field gradients and quadrupole couplings", "method": {"name": "r²SCAN", "program": "dft", "known_error": "These runs use's own PAW data, which differ from the ground state's."}, "notes": ["The gradients are for atoms at rest. Vzz is the tensor's principal value of largest size. A coupling is the size of eQVzz/h, for the isotope's tabulated quadrupole moment Q (Stone, IAEA, INDC(NDS)-0833, 2021). A site's number counts its element's sites in the structure's order.", "Spin–orbit coupling is left out, which can move the gradients at and beside Au and In. In our tests it moved some heavy elements' by next to nothing, and Bi's in Bi₂Se₃ by over half."], "structure": {"cell": {"a": 17.671, "b": 4.876, "c": 10.426, "beta": 123.55}, "sites": [["Ba", "2a", 0, 0, 0], ["Ba", "4i", 0.3064, 0, 0.3007], ["Au", "4i", 0.1295, 0, 0.8557], ["Au", "4i", 0.3401, 0, 0.7128], ["In", "2c", 0, 0, 0.5], ["In", "4i", 0.1567, 0, 0.4273], ["In", "4i", 0.3265, 0, 0.9728], ["In", "4i", 0.4973, 0, 0.708]], "relaxed_in": "r²SCAN", "starting_structure": "a calculated one from the Alexandria database"}, "values": {"sites": {"Ba1": {"Vzz_1e21_V_per_m2": -3.33, "asymmetry": 0.78, "isotope": "137Ba", "quadrupole_coupling_size_MHz": 19.0, "highest_NQR_line_MHz": 10.4}, "Ba2": {"Vzz_1e21_V_per_m2": 5.85, "asymmetry": 0.79, "isotope": "137Ba", "quadrupole_coupling_size_MHz": 33.4, "highest_NQR_line_MHz": 18.4}, "Au1": {"Vzz_1e21_V_per_m2": 18.4, "asymmetry": 0.56, "Vzz_axis": "at 73° to its shortest bond (to In)", "isotope": "197Au", "quadrupole_coupling_size_MHz": 243, "highest_NQR_line_MHz": 128}, "Au2": {"Vzz_1e21_V_per_m2": 6.26, "asymmetry": 0.73, "Vzz_axis": "towards a neighbouring In", "isotope": "197Au", "quadrupole_coupling_size_MHz": 82.8, "highest_NQR_line_MHz": 45.0}, "In1": {"Vzz_1e21_V_per_m2": -7.2, "asymmetry": 0.25, "isotope": "115In", "quadrupole_coupling_size_MHz": 134, "highest_NQR_line_MHz": 22.3}, "In2": {"Vzz_1e21_V_per_m2": 9.24, "asymmetry": 0.33, "isotope": "115In", "quadrupole_coupling_size_MHz": 172, "highest_NQR_line_MHz": 28.5}, "In3": {"Vzz_1e21_V_per_m2": 6.69, "asymmetry": 0.72, "isotope": "115In", "quadrupole_coupling_size_MHz": 125, "highest_NQR_line_MHz": 19.9}, "In4": {"Vzz_1e21_V_per_m2": -5.78, "asymmetry": 0.33, "isotope": "115In", "quadrupole_coupling_size_MHz": 108, "highest_NQR_line_MHz": 17.8}}}, "ground_state": {"method": "r²SCAN", "program": "dft", "energy_above_hull_meV_per_atom": 47, "magnetic_order": "none"}, "notes_on_the_results": {"notes": ["By Löwdin's projections in the DFT code, Au1's d orbitals hold 9.66 electrons, and dxy + dx²−y² − (dxz + dyz)/2 − dz² is −0.02, with z along the axis of Vzz; Au2's d orbitals hold 9.63 electrons, and dxy + dx²−y² − (dxz + dyz)/2 − dz² is −0.02, with z along the axis of Vzz. These counts move charge from anions to cations, so they compare only between sites with like neighbours, and to about 0.03 electron. A positive imbalance makes Vzz more positive, but uneven p orbitals, which aren't counted, often outweigh it.", "The gradient at Au1 and Au2 is less sure than the known error says. Those of linear gold(I) were 11 to 38% too small, and those of square-planar gold(III) up to 1.9 mm/s off, most of all where the measured one is near zero.", "At Ba1, Ba2, In1, In2, In3 and In4, a coarser mesh of k-points may change the gradient by up to a quarter, or by 0.04 × 10²¹ V/m² where it is small."]}, "run_times": {"this_property": ["r²SCAN single point with electric field gradients (14 atoms, 540 k-points): 48 s on 16 vCPUs (Intel Xeon).", "r²SCAN single point with electric field gradients on a coarser k-mesh as a check (14 atoms, 240 k-points): 98 s on 4 vCPUs (Intel Xeon).", "r²SCAN single point (14 atoms, 240 k-points): 27 s on 16 vCPUs (AMD EPYC).", "Together these used 27 vCPU-minutes."]}}